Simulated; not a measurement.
{"formula": "Ca2RhIrN2", "space_group": "Pmmm", "property": "band gap", "method": {"name": "HSE06, without phonons or spin–orbit coupling, but for the values that name the coupling", "program": "dft", "known_error": "In our tests HSE06 closed several narrow gaps, of up to 0.3 eV, and an optical one of 0.75 eV. A zero can also be false where the real crystal has a lower symmetry."}, "notes": ["The calculation keeps the crystal's symmetry, so it could miss a gap that needs orbitals or charges to order, or atoms to pair."], "values": {"band_gap_eV": 0.0, "band_gap_with_spin_orbit_eV": 0.0}, "structure": {"cell": {"a": 3.712, "b": 3.746, "c": 7.029}, "sites": [["Ca", "2q", 0, 0, 0.248], ["Rh", "1f", 0.5, 0.5, 0], ["Ir", "1h", 0.5, 0.5, 0.5], ["N", "1b", 0.5, 0, 0], ["N", "1g", 0, 0.5, 0.5]], "relaxed_in": "r²SCAN", "starting_structure": "a calculated one from the Open Quantum Materials Database"}, "ground_state": {"method": "r²SCAN", "program": "dft", "energy_above_hull_meV_per_atom": 0, "band_gap_eV": 0.0, "band_gap_with_spin_orbit_eV": 0.0, "magnetic_order": "none"}, "notes_on_the_results": {"notes": ["When HSE06 is made self-consistent with spin–orbit coupling, there is still no gap."]}, "run_times": {"this_property": ["HSE06 single point with band energies (6 atoms, 144 k-points, bands at 7 k-points): 84 s on 16 vCPUs (AMD EPYC).", "HSE06 single point (6 atoms, 144 k-points): 36 s on 16 vCPUs (AMD EPYC).", "r²SCAN+SOC single point with band energies (6 atoms, 280 k-points, with a search for the band edges over many further k-points): 11 s on 16 vCPUs (AMD EPYC).", "HSE06+SOC single point with band energies (6 atoms, 144 k-points, bands at 2 k-points): 4.0 min on 16 vCPUs (AMD EPYC).", "Together these used 99 vCPU-minutes."]}}